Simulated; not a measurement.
{"formula": "Tl2USb2S6", "space_group": "P-1", "property": "band gap", "method": {"name": "HSE06, without phonons or spin–orbit coupling", "program": "dft", "known_error": "We have no test on such magnets, and in our tests on four magnetic dioxides of actinides HSE06 missed the measured gap by 0.3 eV on average."}, "notes": ["Whether the gap is direct is judged in the zone of the magnetic cell, which is twice as large as the crystal's primitive cell and folds its bands.", "Spin–orbit coupling, which is left out, splits a partly filled f shell, and may change this gap markedly.", "The remaining notes are on the crystal's structure and ground state.", "A partly filled 5f shell has several states in r²SCAN, and a calculation can end in one that is up to 0.1 eV per atom above the lowest, with another gap and another ranking of the magnetic orders. An order of the 5f electrons can distort a crystal far more here than it really does: in our tests it strained a cubic one by 3.5%.", "The ground state's moments on uranium are the spins alone, without the orbital moments that spin–orbit coupling brings. The real moments on uranium, and their order, may be quite different, or they may vanish.", "r²SCAN puts the filled 5f levels of uranium too high and the empty ones too low, so the real gap may be much wider than r²SCAN's.", "r²SCAN+rVV10 can choose the wrong magnetic order, or give one to a crystal that really has none."], "caution": "The crystal's structure or ground state is in some doubt; see the notes after the results.", "structure": {"cell": {"a": 7.087, "b": 7.124, "c": 7.577, "alpha": 77.16, "beta": 69.44, "gamma": 60.75}, "sites": [["Tl", "2i", 0.2169, 0.6464, 0.4976], ["U", "1a", 0, 0, 0], ["Sb", "2i", 0.3271, 0.3338, 0.0214], ["S", "2i", 0.0061, 0.3651, 0.7875], ["S", "2i", 0.2126, 0.0464, 0.2116], ["S", "2i", 0.4119, 0.7327, 0.7937]], "relaxed_in": "r²SCAN+rVV10", "starting_structure": "a calculated one from the Alexandria database"}, "values": {"band_gap_eV": 2.24, "gap_type": "indirect", "least_direct_gap_eV": 2.41, "band_gap_with_spin_orbit_eV": null}, "ground_state": {"method": "r²SCAN+rVV10", "program": "dft", "energy_above_hull_meV_per_atom": 44, "band_gap_eV": 0.87, "band_gap_with_spin_orbit_eV": 0.74, "magnetic_order": "antiferromagnetic", "kind_of_order_is_decided_in_this_method": false}, "notes_on_the_results": {"notes": ["HSE06 with spin–orbit coupling isn't set up here for magnets. The change that the coupling makes in r²SCAN+rVV10 would leave a gap of 2.11 eV, but what it does to this partly filled shell there needn't hold in HSE06.", "The remaining notes are on the crystal's structure and ground state.", "The crystal's relaxation began in space group C2/m with 11 atoms in the primitive cell, and didn't keep that symmetry.", "The magnetic order is undecided, since the lowest states are too close to rank with confidence.", "The gap depends on the order: in r²SCAN+rVV10 and on the same k-points, another state, with a net moment of 2.0 μB per formula unit, has a gap that is 0.11 eV narrower."]}, "run_times": {"this_property": ["HSE06 single point with band energies, 2 runs (22 atoms, 18 k-points, bands at 6 k-points, spin-polarised): 48 to 59 min each on 32 vCPUs.", "PBEsol+U single point, 2 runs (22 atoms, 4 k-points, spin-polarised): 19 s to 4.5 min each on 4 vCPUs (Intel Xeon).", "PBEsol+U search for the lowest filling of the orbitals (22 atoms, 4 k-points, spin-polarised, light settings): 4.6 min on 4 vCPUs (Intel Xeon).", "Together these used 58 vCPU-hours."]}}